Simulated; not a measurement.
{"formula": "Ca2LaRuC4", "space_group": "C2/m", "property": "plasma frequency and Fermi velocity", "method": {"name": "r²SCAN", "program": "The DFT code and BoltzTraP2 26.3.1", "known_error": "In our tests on 28 metals, its plasma frequencies missed the measured ones by 13% in the median and were mostly too high, most of all in the magnets Fe and FeSn, at 1.7 and 2.6 times the measured."}, "notes": ["BoltzTraP2 interpolated the bands from 432 irreducible k-points. The sums over the Fermi surface are at 300 K, without spin–orbit coupling. The plasma frequency is Drude's, unscreened. All electrons are taken to have one mean free path λ, which isn't calculated. Correlations that make electrons heavier are left out."], "values": {"plasma_frequency_eV": 2.48, "rms_fermi_velocity_1e5_m_per_s": 3.39, "resistivity_times_mean_free_path_1e-16_ohm_m2": 28.3, "lowest_plasma_frequency_eV": 1.89, "highest_plasma_frequency_eV": 2.77, "resistivity_times_mean_free_path_along_best_axis_1e-16_ohm_m2": 21.5, "resistivity_times_mean_free_path_along_worst_axis_1e-16_ohm_m2": 47.5}, "structure": {"cell": {"a": 16.832, "b": 3.755, "c": 4.335, "beta": 99.54}, "sites": [["Ca", "4i", 0.1774, 0, 0.7115], ["La", "2a", 0, 0, 0], ["Ru", "2d", 0, 0.5, 0.5], ["C", "4i", 0.3289, 0, 0.7749], ["C", "4i", 0.394, 0, 0.6516]], "relaxed_in": "r²SCAN", "starting_structure": "a calculated one from the Open Quantum Materials Database"}, "ground_state": {"method": "r²SCAN", "program": "dft", "energy_above_hull_meV_per_atom": 72, "magnetic_order": "none"}, "notes_on_the_results": {"notes": ["The plasma frequency is 2.77 eV along b, 2.69 at 28° from [10−1] and 1.89 at 34° from [101], with a root mean square of 2.48. On their own k-mesh, these sums have 0.35 states per eV and atom at the Fermi level.", "The resistivity times λ is 21.5 × 10⁻¹⁶ Ω m² along b, 26.1 at 27° from [10−1] and 47.5 at 35° from [101], with a harmonic mean of 28.3."]}, "run_times": {"this_property": ["r²SCAN single point with band energies, 3 runs (8 atoms, 405 k-points): from 9 s (bands at 164 k-points) to 11 s (bands at 320 k-points) on 16 vCPUs (AMD EPYC), summing to 30 s.", "BoltzTraP2, band interpolation and Boltzmann transport, 2 runs (8 atoms, 2 bands): 3 s (164 irreducible k-points) and 4 s (432 irreducible k-points) on 4 vCPUs (AMD EPYC).", "Together these used 8.5 vCPU-minutes."]}}